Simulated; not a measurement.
{"formula": "Hf2Pd2Ga3", "space_group": "C2/m", "property": "Bader charges", "method": {"name": "r²SCAN, with Bader's analysis of the density", "program": "our DFT code", "known_error": "In our tests on over 100 crystals, our DFT code's and VASP's mean charges of an element differed by 0.01 e in the median, and by about 0.3 e at most, in perchlorates, where our DFT code's match a calculation with all the electrons."}, "notes": ["Sites are numbered by element in the order of the structure's list, and are given only where an element's atoms differ by 0.05 e or more.", "A Bader charge is not an oxidation state: in a salt it's usually smaller, and in an alloy it also counts how the atoms share the space.", "Our own script averages the atoms' charges, and gives any maximum of the density on a bond between two like atoms of a non-metal or metalloid to those atoms.", "Electrons between the atoms, as in an electride, count as an atom's unless the density has a maximum there.", "The values leave out spin–orbit coupling."], "values": {"mean_charges_e": {"Hf": 1.6, "Pd": -0.98, "Ga": -0.41}, "charges_of_unlike_sites_e": {"Ga1": -0.25, "Ga2": -0.5}, "mean_basin_volumes_Å3": {"Hf": 14.9, "Pd": 19.3, "Ga": 16.1}}, "structure": {"cell": {"a": 9.738, "b": 3.926, "c": 6.694, "beta": 114.3}, "sites": [["Hf", "4i", 0.364, 0, 0.2306], ["Pd", "4i", 0.1142, 0, 0.4272], ["Ga", "2a", 0, 0, 0], ["Ga", "4i", 0.3418, 0, 0.7895]], "relaxed_in": "r²SCAN", "starting_structure": "a calculated one from the Alexandria database"}, "ground_state": {"method": "r²SCAN", "program": "our DFT code", "energy_above_hull_meV_per_atom": 77, "magnetic_order": "none"}, "run_times": {"this_property": ["Our DFT code, r²SCAN single point with Bader charges (7 atoms, 864 k-points): 12 s on 16 vCPUs (AMD EPYC)."]}}